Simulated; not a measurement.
{"formula": "CsAuCl3", "space_group": "I4/mmm", "property": "each d shell's own U and V, and the gap and moments with them", "method": {"name": "linear response for U and V in r²SCAN, starting from the crystal as relaxed in r²SCAN+rVV10", "program": "dft", "settings": {"element": "Au"}, "run_in": "r²SCAN+U+V", "as_run": ["The DFT code calculated U and V by linear response in r²SCAN, without spin and with no atom moved, and repeated that until they were self-consistent."], "by_quantity": ["band gap: r²SCAN with its own U and V"], "in_general": "U, the repulsion within a d shell, and V, that with the ligands' p shells, come from their occupations' response to shifted levels, self-consistently in r²SCAN, on the ground state's structure and magnetic order. A U belongs to its functional and orbitals, here the 2+ ions'. Gaps missed measured ones by 0.4 eV on average in chlorides, bromides and chalcogenides, and 1 in oxides. MnF₂'s is over 3 eV too narrow. The DFT code calculates the states, their responses and each U and V. Our own scripts take means, gaps and orbitals' shares from its outputs, and the middle of any V that it gives only as a range.", "caveats": ["U and V are calculated, but the orbitals on which they act were chosen here partly for giving gaps nearer to some measured ones, perhaps including this crystal's."]}, "notes": ["The DFT code calculated U and V by linear response in r²SCAN, without spin and with no atom moved, and repeated that until they were self-consistent."], "structure": {"cell": {"a": 7.342, "c": 10.799}, "sites": [["Cs", "4d", 0, 0.5, 0.25], ["Au", "2a", 0, 0, 0], ["Au", "2b", 0, 0, 0.5], ["Cl", "4e", 0, 0, 0.2143], ["Cl", "8h", 0.2744, 0.2744, 0]], "relaxed_in": "r²SCAN+rVV10", "starting_structure": "a measured one from the Crystallography Open Database"}, "values": {"mean_U_by_linear_response_in_r²SCAN_in_eV": 5.87, "mean_V_to_the_ligands_by_linear_response_in_r²SCAN_in_eV": 0.02, "band_gap_by_r²SCAN+U+V_in_eV": 0.28, "band_gap_by_r²SCAN+U_with_its_own_U_and_no_V_in_eV": 0.23, "largest_moment_of_an_atom_by_r²SCAN+U+V_in_μB": 0}, "notes_on_the_results": {"notes": ["U: Au2 5.87 eV. V: Au–Cl 0.02 eV at 2.34 Å. Where the d atoms and their ligands form no network in three dimensions, as here, the response fixes U − V much better than either, and V can come out near zero or under it.", "The d shell is full on Au1, which gets no U, since a full shell barely responds. Where the same element also has open shells, the full ones' bonds keep a V, of −0.73 to 0.69 eV.", "Raising the d levels of one Au atom drives electrons out of its shell at 0.135 per eV with the potential held, and at 0.0739 once the other electrons have responded. U is roughly the difference of those two rates' reciprocals.", "Occupations of the natural d orbitals, out of 1: Au2, 9.34 electrons, 0.99 × 3, 0.97, 0.72 of each spin; Au1, 9.54 electrons, 0.99 × 3, 0.95, 0.86 of each spin.", "Band gap: U and V give 0.28 eV, the same U alone gives 0.23 eV, and plain r²SCAN gives 0.38 eV. A U lowers any orbital that bonding has more than half filled, even a formally empty one, and so can narrow a gap.", "Within 0.3 eV of the k-mesh's band edges, the valence band is 42% Au d, 36% Cl p and 22% other orbitals, and the conduction band 63% Cl p and 32% Au d. Here d is counted on the 2+ ions' orbitals, and the other orbitals are all the rest, such as s bands and the other cations' empty shells."]}, "run_times": {"this_calculation": ["r²SCAN+U+V self-consistent Hubbard parameters by DFPT with ground states and bands (10 atoms, 2×2×2 k-mesh, 2×2×2 q-mesh): 13 min on 4 vCPUs (Intel Xeon)."]}}